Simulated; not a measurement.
{"property": "how strain changes a hop's barrier", "host": "polar Hf0.5Zr0.5O2 with its cations ordered", "formula": "HfZrO4", "defect": "an interstitial Co", "symbol": "Co_i", "method": "Plane-wave PAW DFT, in a supercell of 144 sites with one k-point away from Γ, Gaussian smearing of 0.01 eV and no symmetry, at 0 K and without vibrations, dispersion or spin–orbit coupling. The starts are the lowest form and the highest saddle of the lowest path for long-range travel that a search with elastic bands had found in r²SCAN, without strain and with an older build. r²SCAN relaxed the atoms to 0.005 eV/Å without strain, and to 0.01 at each strain of the series. The saddle, to twice those forces, came from a minimum-mode search that tested its curvature and order once but not its ends, and was mostly followed by relaxations across that mode and our own Newton steps along it. HSE06 and PBEsol each moved the atoms again, without strain. Each method has its own lattice and elastic constants, and its cutoff's middle is 570 eV in r²SCAN, 510 eV in HSE06 and 510 eV in PBEsol. Each relaxed cell was searched for lower electronic states, with an open shell's net spin held. A strained one starts from the unstrained structure and magnetic order, so another form may come lower under strain. Dipoles come from the stress less the perfect supercell's, averaged over the defect's own symmetry. Charged formation energies have Kumagai and Oba's correction, with r²SCAN's static permittivity and its slope in the strain. Their dipoles take the band edge's own slope, in place of the program's estimated offset. A barrier is a plain difference of energies.", "known_error": "This kind missed its check against measurements. The main methods missed five measured migration volumes, all small, by 93% of their mean size on average. Only one was in a host with a gap, germanium, where r²SCAN has the right sign but over twice the size. No saddle's anisotropy was checked. A migration volume can depend on the supercell's size, mostly in oxides and Ge. In r²SCAN a larger supercell changed 13 of 77 migration volumes by over 10% and 0.5 Å³, with a median of 19% among those. Ten of them were among the 32 in oxides, and two among the five in Ge.", "definitions": "Strain and stress are positive in tension. The conventional cell's a lies along x and its b in the plane of x and y, and tensors are listed as xx, yy, zz, yz, xz and xy. The elastic dipole is minus the formation energy's slope in the strain, with the atoms' chemical potentials fixed. The relaxation volume is that energy's slope in the pressure, where 1 Å³ is 6.24 meV/GPa. It's the crystal's change of volume at a fixed number of sites. An atom's listed neighbours are only its nearest, and may leave out bonds that are over about a tenth longer. A charged defect's values depend on where its electrons go, and have the Fermi level tied to the valence band's top unless they name the conduction band. Where a strain splits either edge, dipoles and slopes take its mean. The barrier is the saddle's energy over the lowest form's, which needn't lie beside it, and leaves out the defect's formation. The migration dipole is the saddle's less the mean over the lowest form's orientations, and a positive migration volume means that pressure raises the barrier. Under biaxial strain the crystal is a film on the named plane with a free face, and under uniaxial stress a bar along the named direction with free sides, both by linear elasticity.", "notes": ["By the search, a change of spin on the way could lower the barrier.", "Another saddle on the path lay within 0.15 eV of this one, and could become the highest under strain.", "Another form lay within 0.15 eV of the lowest, and could fall below it under strain.", "This charge needn't be the stable one at a given Fermi level.", "Without strain, one such path runs only along one line, or any equivalent one, and the search found none as low that spreads further.", "All the methods share a supercell and k-point that needn't have the host's symmetry. Where an unpaired electron has nearly equal orbitals to choose from, that can pick one or turn the dipole.", "In r²SCAN the search for lower electronic states lowered the saddle by 0.41 eV, and the values are for that lower state."], "host_crystal": {"space_group": "Pc", "a_b_c_Å": {"r²SCAN": [5.265, 5.051, 5.078], "HSE06": [5.256, 5.046, 5.072], "PBEsol": [5.242, 5.034, 5.056]}, "β_in_r²SCAN_degrees": 90.2, "volume_per_atom_Å3": {"r²SCAN": 11.25, "HSE06": 11.21, "PBEsol": 11.12}, "bulk_modulus_GPa": {"r²SCAN": 214, "HSE06": 215, "PBEsol": 215}, "elastic_constants_in_r²SCAN_GPa": {"C11": 374, "C12": 143, "C13": 108, "C15": -1, "C22": 404, "C23": 130, "C25": 3, "C33": 395, "C35": 2, "C44": 92, "C46": -2, "C55": 89, "C66": 130}, "band_gap_eV": {"r²SCAN": 4.47, "HSE06": 5.63, "PBEsol": 3.93}, "gap_under_pressure_meV_per_GPa": {"r²SCAN": 13.0, "HSE06": 10.9, "PBEsol": 14.0}}, "lowest_form": {"charge": 3, "net_spin_μB": 0, "structure_in_r²SCAN": {"point_group_within_0.1_Å": "1", "in_words": "One Co lies between the sites, with 6 O at 1.85 to 1.94 Å and 1 Hf at 2.55 Å. The host's other largest moves are O by 0.71 Å, Zr by 0.35 Å, O by 0.33 Å and Hf by 0.32 Å.", "nearest_atoms_Å": ["Co 0.00 0.00 0.00", "O -1.30 -0.87 -0.98", "O 1.09 1.17 1.01", "O 0.49 1.19 -1.40", "O 0.01 -1.34 1.37", "O -1.32 1.14 0.83", "O 1.22 -1.26 -0.81", "Hf 2.53 0.27 -0.21", "Zr -0.73 0.10 2.62", "O 1.12 -1.28 3.90"]}, "Bader_charges_and_volumes_in_r²SCAN": "Co +1.34 e and 6.8 Å³; the perfect host's Hf +2.73 e and 9.8 Å³; the perfect host's O -1.36 e and 12.0 Å³; the perfect host's Zr +2.70 e and 9.9 Å³", "elastic_dipole_eV": {"r²SCAN": [34.3, 12.0, 15.7, -0.7, -4.7, 0.5], "HSE06": [36.1, 11.6, 16.6, -0.9, -4.9, 0.4], "PBEsol": [30.4, 11.0, 14.2, -0.5, -4.8, 0.7]}, "relaxation_volume_Å3": {"r²SCAN": 16.0, "HSE06": 16.9, "PBEsol": 13.9}, "relaxation_volume_with_the_Fermi_level_at_the_conduction_band_Å3": {"r²SCAN": 22.2, "HSE06": 22.1, "PBEsol": 20.7}}, "saddle": {"charge": 3, "net_spin_μB": 2, "structure_in_r²SCAN": {"point_group_within_0.04_Å": "1", "in_words": "One Co lies between the sites, with 4 O at 1.76 to 1.94 Å and 1 Zr at 2.49 Å. The host's other largest moves are Zr by 0.57 Å, O by 0.53 Å, O by 0.50 Å and O by 0.47 Å. The largest moments, in μB, are 1.56 on Co and 0.19 on O.", "nearest_atoms_Å": ["Co 0.00 0.00 0.00", "O 0.17 1.59 -0.73", "O -1.04 -1.41 0.30", "O 1.72 -0.67 0.13", "O -0.32 1.02 1.61", "O 0.27 -1.17 -2.03", "Zr -2.25 0.27 1.03"]}, "Bader_charges_and_volumes_in_r²SCAN": "Co +1.29 e and 8.3 Å³", "elastic_dipole_eV": {"r²SCAN": [34.8, 12.9, 14.8, -8.3, -8.6, -1.0], "HSE06": [36.8, 13.7, 17.6, -8.4, -9.5, -1.3], "PBEsol": [32.4, 12.0, 12.0, -7.9, -7.6, -1.0]}, "relaxation_volume_Å3": {"r²SCAN": 16.1, "HSE06": 17.8, "PBEsol": 14.1}, "relaxation_volume_with_the_Fermi_level_at_the_conduction_band_Å3": {"r²SCAN": 22.4, "HSE06": 23.1, "PBEsol": 20.8}}, "hop": {"largest_moves_between_its_ends": "Co by (-0.4, -0.1, -1.0) Å and O by (0.0, 0.3, 0.9) Å", "barrier_eV": {"r²SCAN": 3.15, "HSE06": 3.17, "PBEsol": 3.1}, "migration_dipole_eV": {"r²SCAN": [0.6, 0.9, -0.9, -8.3, -3.9, -1.0], "HSE06": [0.7, 2.2, 1.0, -8.4, -4.6, -1.3], "PBEsol": [2.0, 1.0, -2.2, -7.9, -2.8, -1.0]}, "migration_volume_Å3": {"r²SCAN": 0.1, "HSE06": 1.0, "PBEsol": 0.1}, "slopes_of_the_barrier": {"meV_per_%_of_biaxial_strain": {"(0 0 1)": {"r²SCAN": -20, "HSE06": -23, "PBEsol": -43}}, "meV_per_%_of_strain_under_uniaxial_stress": {"[1 0 0]": {"r²SCAN": -4, "HSE06": 2, "PBEsol": -20}}}, "classical_rates_with_an_assumed_prefactor_of_1e13_per_s": {"at_400_°C": {"log10_of_hops_per_s": {"r²SCAN": -10.6, "HSE06": -10.8, "PBEsol": -10.2}, "factor_at_1_GPa_of_pressure": {"r²SCAN": 0.98, "HSE06": 0.9, "PBEsol": 0.99}, "range_of_the_methods_in_decades": 0.5}}}, "agreement_of_the_methods": "Each of the defect's volumes and slopes has 3 methods. Of the 7 that aren't close to zero, they differ on the sign of 1 (the uniaxial slope for the barrier on [1 0 0]), and their range is a median 21% of the largest size.", "series_in_r²SCAN": {"hydrostatic_pressure": {"volume_change_%": [-1.5, 0.0, 1.5], "pressure_GPa": [3.35, 0.0, -3.07], "lowest_form": {"mean_distance_from_Co_to_its_6_nearest_O_Å": [1.9, 1.904, 1.909]}, "saddle": {"mean_distance_from_Co_to_its_4_nearest_O_Å": [1.823, 1.828, 1.834]}, "barrier_eV": [3.148, 3.146, 3.143]}, "biaxial_strain_on_(0 0 1)": {"strain_%": [-2.0, -1.0, 0.0, 1.0, 2.0], "stress_GPa": [-10.07, -4.84, 0.0, 4.34, 8.03], "volume_change_per_unit_strain": 1.4, "lowest_form": {"mean_distance_from_Co_to_its_6_nearest_O_Å": [1.896, 1.9, 1.904, 1.909, 1.914]}, "saddle": {"mean_distance_from_Co_to_its_4_nearest_O_Å": [1.815, 1.821, 1.828, 1.837, 1.847]}, "barrier_eV": [3.223, 3.176, 3.146, 3.139, 3.157]}, "uniaxial_stress_along_[1 0 0]": {"strain_%": [-1.0, 0.0, 1.0], "stress_GPa": [-3.23, 0.0, 3.01], "volume_change_per_unit_strain": 0.53, "lowest_form": {"mean_distance_from_Co_to_its_6_nearest_O_Å": [1.903, 1.904, 1.905]}, "saddle": {"mean_distance_from_Co_to_its_4_nearest_O_Å": [1.826, 1.828, 1.832]}, "barrier_eV": [3.153, 3.146, 3.147]}}, "run_times": ["r²SCAN relaxation and search for lower states of the perfect supercell, in the DFT code (144 atoms): 185 s on 8 vCPUs (AMD EPYC).", "r²SCAN relaxation and search for lower states, in the DFT code (145 atoms): 1,973 s on 8 vCPUs (Intel Xeon).", "r²SCAN relaxations and searches for lower states under strain of the perfect supercell, in the DFT code, 3 runs (144 atoms): 378 to 863 s each on 8 vCPUs (AMD EPYC).", "r²SCAN relaxations and searches for lower states under strain, in the DFT code (145 atoms): 11,160 s on 8 vCPUs (Intel Xeon).", "r²SCAN saddle search and search for lower states, in the DFT code (145 atoms): 17,425 s on 8 vCPUs (Intel Xeon).", "r²SCAN saddle searches and searches for lower states under strain, in the DFT code (145 atoms): 6,565 s on 8 vCPUs (AMD EPYC).", "HSE06 relaxation and search for lower states of the perfect supercell, in the DFT code (144 atoms): 38 s on one H100.", "HSE06 relaxation and search for lower states, in the DFT code (145 atoms): 68 s on one H100.", "HSE06 saddle search and search for lower states, in the DFT code (145 atoms): 72 s on one H100.", "PBEsol relaxation and search for lower states of the perfect supercell, in the DFT code (144 atoms): 92 s on 8 vCPUs (AMD EPYC).", "PBEsol relaxation and search for lower states, in the DFT code (145 atoms): 314 s on 8 vCPUs (AMD EPYC).", "PBEsol saddle search and search for lower states, in the DFT code (145 atoms): 425 s on 8 vCPUs (Intel Xeon)."]}